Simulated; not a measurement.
{"formula": "Sr2Zn2As3", "space_group": "C2/m", "property": "Seebeck coefficient against doping and temperature", "of": {"carriers": "electrons"}, "method": {"name": "Boltzmann equation at a constant relaxation time, on r²SCAN's bands with spin–orbit coupling", "program": "The DFT code and BoltzTraP2 26.3.1", "known_error": "In our tests on 18 doped crystals with gaps under 1 eV in r²SCAN, it missed 76 measured coefficients by 24 μV/K in the median, and nine in ten by under 100. Our checks add no k-points between the lines that a note describes, so a value can occasionally be off by several times what they show, above all where many bands cross near an edge, as in a supercell."}, "notes": ["The undoped values hang on the gap, and the coefficient above all on the assumption that electrons and holes have the same relaxation time. At 300 K they hold only for a perfect crystal, since a real one's defects can outnumber so few carriers.", "Each mass is that of one parabolic band with as many electrons and the same conductivity or Seebeck coefficient. Those are of the electrons alone, and count the undoped crystal's own among them.", "The values without an axis are for grains of all orientations side by side. In so low a symmetry the axes are the conductivity's principal ones, which are found anew at each doping and temperature.", "While one sign of carrier conducts, the coefficient depends on how the relaxation time changes with energy, and not on its length. The second set of values has scattering in proportion to the density of states, which in doped crystals missed measurements by more, nearly always falling short, and sometimes had the wrong sign.", "The highest power factor is sought among the dopings of 10¹⁷ to 10²¹ per cm³ that give the coefficient the carriers' own sign, and leave the Fermi level within 0.5 eV of the gap.", "Doping only moves the Fermi level in the static crystal's bands, which is crude at 10²¹ per cm³. Phonon drag and polarons are left out, and whether the crystal can be so doped or so heated isn't calculated."], "caution": "Some of these results are doubtful; see the notes after them.", "structure": {"cell": {"a": 16.28, "b": 4.28, "c": 11.967, "beta": 126.31}, "sites": [["Sr", "4i", 0.1069, 0, 0.4505], ["Sr", "4i", 0.2337, 0, 0.8369], ["Zn", "4i", 0.0879, 0, 0.1493], ["Zn", "4i", 0.4618, 0, 0.187], ["As", "4i", 0.109, 0, 0.9563], ["As", "4i", 0.3498, 0, 0.7059], ["As", "4i", 0.4252, 0, 0.3751]], "relaxed_in": "r²SCAN", "starting_structure": "a measured one from the Crystallography Open Database"}, "values": {"net_doping_per_cm3": [1e+18, 1e+19, 1e+20, 1e+21], "seebeck_coefficient_microvolt_per_K": {"300 K": [-422, -237, -93, -6], "600 K": [-116, -300, -153, -23], "900 K": [-2, -101, -185, -47]}, "seebeck_coefficient_with_scattering_by_density_of_states_microvolt_per_K": {"300 K": [-328, -147, -40, 7], "600 K": [-146, -230, -87, 15], "900 K": [2, -75, -120, 7]}, "seebeck_coefficient_by_axis_microvolt_per_K": {"best conducting": {"300 K": [-432, -247, -99, -11], "600 K": [-54, -302, -165, -26], "900 K": [39, -67, -194, -48]}, "second": {"300 K": [-414, -228, -80, 4], "600 K": [-184, -292, -132, -21], "900 K": [-49, -133, -166, -52]}, "third": {"300 K": [-406, -227, -105, 16], "600 K": [-342, -326, -157, -1], "900 K": [-230, -262, -186, -27]}}, "conductivity_over_relaxation_time_1e18_per_ohm_m_s": {"300 K": [0.099, 0.93, 7.2, 24], "600 K": [0.28, 0.74, 5.8, 23], "900 K": [1.2, 1.3, 4.7, 22]}, "conductivity_over_relaxation_time_by_axis_1e18_per_ohm_m_s": {"best conducting": {"300 K": [0.15, 1.4, 12, 53], "600 K": [0.51, 1.2, 9.9, 49], "900 K": [2.4, 2.5, 8.4, 44]}, "second": {"300 K": [0.12, 1.1, 7.9, 15], "600 K": [0.27, 0.8, 5.9, 16], "900 K": [1.1, 1.2, 4.5, 16]}, "third": {"300 K": [0.028, 0.25, 1.9, 3.5], "600 K": [0.057, 0.2, 1.6, 4.3], "900 K": [0.21, 0.28, 1.3, 4.5]}}, "undoped_seebeck_coefficient_microvolt_per_K": {"300 K": -120, "600 K": -25, "900 K": 10}, "undoped_seebeck_coefficient_with_scattering_by_density_of_states_microvolt_per_K": {"300 K": -381, "600 K": -80, "900 K": 12}, "undoped_seebeck_coefficient_by_axis_microvolt_per_K": {"best conducting": {"300 K": 25, "600 K": 42, "900 K": 51}, "second": {"300 K": -295, "600 K": -107, "900 K": -37}, "third": {"300 K": -508, "600 K": -309, "900 K": -224}}, "undoped_conductivity_over_relaxation_time_1e18_per_ohm_m_s": {"300 K": 0.004, "600 K": 0.27, "900 K": 1.2}, "undoped_conductivity_over_relaxation_time_by_axis_1e18_per_ohm_m_s": {"best conducting": {"300 K": 0.007, "600 K": 0.5, "900 K": 2.5}, "second": {"300 K": 0.0041, "600 K": 0.25, "900 K": 1.1}, "third": {"300 K": 0.00081, "600 K": 0.048, "900 K": 0.21}}, "undoped_carriers_of_each_sign_per_cm3": {"300 K": 2.4e+16, "600 K": 2e+18, "900 K": 1.2e+19}, "fermi_level_above_the_conduction_band_bottom_eV": {"300 K": [-0.06, 0.01, 0.11, 0.36], "600 K": [-0.14, -0.07, 0.08, 0.35], "900 K": [-0.15, -0.12, 0.03, 0.33]}, "conductivity_mass_in_electron_masses": {"300 K": [0.29, 0.3, 0.39, 1.2], "600 K": [0.4, 0.41, 0.48, 1.2], "900 K": [0.54, 0.55, 0.61, 1.3]}, "seebeck_mass_in_electron_masses": {"300 K": [0.58, 0.61, 0.71, null], "600 K": [0.66, 0.67, 0.68, 0.39], "900 K": [null, 0.67, 0.66, 0.53]}, "highest_power_factor_over_relaxation_time_1e10_W_per_m_K2_s": {"300 K": 6.9, "600 K": 14, "900 K": 17}, "doping_at_that_power_factor_per_cm3": {"300 K": 4e+19, "600 K": 8e+19, "900 K": 1e+20}, "seebeck_coefficient_at_that_power_factor_microvolt_per_K": {"300 K": -138, "600 K": -167, "900 K": -161}, "gap_of_these_bands_eV": 0.34}, "ground_state": {"method": "r²SCAN", "program": "dft", "energy_above_hull_meV_per_atom": 0, "magnetic_order": "none"}, "notes_on_the_results": {"notes": ["The undoped crystal's own electrons and holes change the coefficient by 10 μV/K or more up to 10¹⁹ per cm³ at 600 K and up to 10²⁰ at 900 K, and the second set's often at heavier doping and lower temperature too. Those values hang on the gap, and on giving electrons and holes the same relaxation time. r²SCAN usually makes a gap too narrow. HSE06 gives these bands a gap of 0.65 eV.", "The bands have a gap of 0.34 eV, against a gap of 0.34 eV without spin–orbit coupling.", "Within 0.3 eV of their bottom, the conduction bands have minima at a point near k = (0.13, 0, 0.24) (2 valleys). Here k is in the reciprocal axes of the conventional cell. Valleys with a barrier of under 15 meV between them count as one. Where two bands cross, the interpolation can make the crossing look like a valley.", "The sums count the calculated bands' states within 1.2 eV of the band edges, with BoltzTraP2's limit on the Fermi function's argument (fd._FD_XMAX) set to 60. For the second set, our script finds the mean squared velocity at each energy in bins of 0.005 meV, on up to eight randomly shifted k-meshes.", "BoltzTraP2 interpolated the bands from 584 k-points that symmetry leaves distinct, and misses further points near the edges by about 1 meV. The crystal's lattice planes lie up to 9.6 Å apart, so each k-point near a band edge was put on a line of 12 across the zone, at right angles to those planes. As a check, the sums were repeated with lines of half as many, and with a Fourier series that is smoother from one line to the next, each time with other random shifts. That changes the given tables of Seebeck coefficients and conductivities by 3% or less, with a coefficient's size taken as at least 86 μV/K and at most 500. A Seebeck mass is also null where the coefficient is under 10 μV/K in size.", "The remaining notes are on the crystal's structure and ground state.", "In r²SCAN, a gap as narrow as this crystal's is often half the real one, or less."]}, "run_times": {"this_property": ["r²SCAN+SOC single point with band energies, 6 runs (14 atoms, 81 k-points): from 28 s (bands at 10 k-points) to 3.8 min (bands at 167 k-points) on 16 vCPUs, summing to 11 min.", "BoltzTraP2, band interpolation and Boltzmann transport, 3 runs (14 atoms, 8 bands): from 15 s to 27 s (both of those: 584 irreducible k-points) on 4 vCPUs (AMD EPYC), summing to 65 s.", "BoltzTraP2, band interpolation and search for valleys (14 atoms, 8 bands, 256 irreducible k-points): 12 s on 4 vCPUs (AMD EPYC).", "Together these used 3.1 vCPU-hours."]}}